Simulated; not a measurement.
{"series": "on several surfaces: first OH is adsorbed alone; and in this step it breaks at its O–H bond", "what_changes": "the surface", "about": "These values are gathered from the members' own records, and the series may have further members that aren't given here. A pair of members is compared in the methods that have both. The methods disagree on it if two put it in opposite orders, each by more than any stated margin, and it's otherwise too close to tell if one is within that margin. Signs are counted likewise. A percentage is null where the mean size is within the margin. Agreement between methods doesn't show that they're right.", "quantities": [{"quantity": "the barrier from the lowest earlier minimum on the surface to the saddle, in eV", "methods_and_checks": [{"for": ["bare Al(111)", "bare Cu(111)", "bare Ir(111)", "bare Mo(110)", "bare Pt(111)", "bare Ta(110)", "bare W(110)"], "about": "Plane-wave PAW DFT on slabs in the DFT code, with no zero-point terms. A learned potential proposed the structures, r²SCAN+rVV10 converged them, and any other method is a single point on those. This sort of step hasn't been checked against measurements. Where 17 of our saddles' energies from the gas were set against experiments, mostly for small molecules on silicon and metals, r²SCAN+rVV10 was off by 0.38 eV on average (70% of their mean size), and too low in 16. On the same structures the error was 0.30 eV (55%) in rev-vdW-DF2, 0.28 eV (51%) in RPBE. RPBE has no dispersion term, so can put a state that dispersion binds, as it does a large adsorbed molecule, far too high. The methods' agreement is therefore also counted without it."}, {"for": ["bare Co(0001)", "bare Rh(111)"], "about": "Plane-wave PAW DFT on slabs in the DFT code, with no zero-point terms. A learned potential proposed the structures, r²SCAN+rVV10 converged them, and any other method is a single point on those. This sort of step hasn't been checked against measurements. Where 17 of our saddles' energies from the gas were set against experiments, mostly for small molecules on silicon and metals, r²SCAN+rVV10 was off by 0.38 eV on average (70% of their mean size), and too low in 16. On the same structures the error was 0.30 eV (55%) in rev-vdW-DF2, 0.28 eV (51%) in RPBE. The methods' agreement is therefore also counted without them."}], "members": [{"member": "bare Al(111)", "r²SCAN+rVV10": 0.89, "rev-vdW-DF2": 0.79, "RPBE": 0.91}, {"member": "bare Co(0001)", "r²SCAN+rVV10": 1.15, "rev-vdW-DF2": 0.99, "RPBE": 1.02}, {"member": "bare Cu(111)", "r²SCAN+rVV10": 1.69, "rev-vdW-DF2": 1.63, "RPBE": 1.64}, {"member": "bare Ir(111)", "r²SCAN+rVV10": 1.03, "rev-vdW-DF2": 0.92, "RPBE": 0.96}, {"member": "bare Mo(110)", "r²SCAN+rVV10": 0.7, "rev-vdW-DF2": 0.65, "RPBE": 0.65}, {"member": "bare Pt(111)", "note": "Its own record lists a doubt.", "r²SCAN+rVV10": 1.07, "rev-vdW-DF2": 0.97, "RPBE": 1.0}, {"member": "bare Rh(111)", "note": "Its own record lists a doubt.", "r²SCAN+rVV10": 1.14, "rev-vdW-DF2": 1.03, "RPBE": 1.02}, {"member": "bare Ta(110)", "r²SCAN+rVV10": 0.75, "rev-vdW-DF2": 0.69, "RPBE": 0.66}, {"member": "bare W(110)", "r²SCAN+rVV10": 0.56, "rev-vdW-DF2": 0.55, "RPBE": 0.51}], "agreement": {"margin": 0.03, "rev-vdW-DF2 against r²SCAN+rVV10": {"on_each_member's_sign": {"agree": 9, "disagree": 0}, "on_each_pair's_order": {"agree": 34, "disagree": 0, "too_close_to_tell": 2}, "mean_difference": -0.0844, "mean_absolute_difference_as_percent_of_the_mean_size": 8.5, "mean_absolute_difference_in_changes_between_members_as_percent_of_their_mean_size": 13.5}, "RPBE against r²SCAN+rVV10": {"on_each_member's_sign": {"agree": 9, "disagree": 0}, "on_each_pair's_order": {"agree": 32, "disagree": 0, "too_close_to_tell": 4}, "mean_difference": -0.0678, "mean_absolute_difference_as_percent_of_the_mean_size": 7.2, "mean_absolute_difference_in_changes_between_members_as_percent_of_their_mean_size": 13.3}}}, {"quantity": "the largest rise on the whole way from the reactants to the products, any desorption included, in eV", "methods_and_checks": [{"for": ["bare Al(111)", "bare Cu(111)", "bare Ir(111)", "bare Mo(110)", "bare Pt(111)", "bare Ta(110)", "bare W(110)"], "about": "Plane-wave PAW DFT on slabs in the DFT code, with no zero-point terms. A learned potential proposed the structures, r²SCAN+rVV10 converged them, and any other method is a single point on those. This sort of step hasn't been checked against measurements. Where 17 of our saddles' energies from the gas were set against experiments, mostly for small molecules on silicon and metals, r²SCAN+rVV10 was off by 0.38 eV on average (70% of their mean size), and too low in 16. On the same structures the error was 0.30 eV (55%) in rev-vdW-DF2, 0.28 eV (51%) in RPBE. RPBE has no dispersion term, so can put a state that dispersion binds, as it does a large adsorbed molecule, far too high. The methods' agreement is therefore also counted without it."}, {"for": ["bare Co(0001)", "bare Rh(111)"], "about": "Plane-wave PAW DFT on slabs in the DFT code, with no zero-point terms. A learned potential proposed the structures, r²SCAN+rVV10 converged them, and any other method is a single point on those. This sort of step hasn't been checked against measurements. Where 17 of our saddles' energies from the gas were set against experiments, mostly for small molecules on silicon and metals, r²SCAN+rVV10 was off by 0.38 eV on average (70% of their mean size), and too low in 16. On the same structures the error was 0.30 eV (55%) in rev-vdW-DF2, 0.28 eV (51%) in RPBE. The methods' agreement is therefore also counted without them."}], "members": [{"member": "bare Al(111)", "r²SCAN+rVV10": 0.89, "rev-vdW-DF2": 0.79, "RPBE": 0.91}, {"member": "bare Co(0001)", "r²SCAN+rVV10": 1.15, "rev-vdW-DF2": 0.99, "RPBE": 1.02}, {"member": "bare Cu(111)", "r²SCAN+rVV10": 1.69, "rev-vdW-DF2": 1.63, "RPBE": 1.64}, {"member": "bare Ir(111)", "r²SCAN+rVV10": 1.03, "rev-vdW-DF2": 0.92, "RPBE": 0.96}, {"member": "bare Mo(110)", "r²SCAN+rVV10": 0.7, "rev-vdW-DF2": 0.65, "RPBE": 0.65}, {"member": "bare Pt(111)", "note": "Its own record lists a doubt.", "r²SCAN+rVV10": 1.07, "rev-vdW-DF2": 0.97, "RPBE": 1.0}, {"member": "bare Rh(111)", "note": "Its own record lists a doubt.", "r²SCAN+rVV10": 1.14, "rev-vdW-DF2": 1.03, "RPBE": 1.02}, {"member": "bare Ta(110)", "r²SCAN+rVV10": 0.75, "rev-vdW-DF2": 0.69, "RPBE": 0.66}, {"member": "bare W(110)", "r²SCAN+rVV10": 0.56, "rev-vdW-DF2": 0.55, "RPBE": 0.51}], "agreement": {"margin": 0.03, "rev-vdW-DF2 against r²SCAN+rVV10": {"on_each_member's_sign": {"agree": 9, "disagree": 0}, "on_each_pair's_order": {"agree": 34, "disagree": 0, "too_close_to_tell": 2}, "mean_difference": -0.0844, "mean_absolute_difference_as_percent_of_the_mean_size": 8.5, "mean_absolute_difference_in_changes_between_members_as_percent_of_their_mean_size": 13.5}, "RPBE against r²SCAN+rVV10": {"on_each_member's_sign": {"agree": 9, "disagree": 0}, "on_each_pair's_order": {"agree": 32, "disagree": 0, "too_close_to_tell": 4}, "mean_difference": -0.0678, "mean_absolute_difference_as_percent_of_the_mean_size": 7.2, "mean_absolute_difference_in_changes_between_members_as_percent_of_their_mean_size": 13.3}}}, {"quantity": "the reaction energy, in eV", "methods_and_checks": [{"for": ["bare Al(111)", "bare Cu(111)", "bare Ir(111)", "bare Mo(110)", "bare Pt(111)", "bare Ta(110)", "bare W(110)"], "about": "Plane-wave PAW DFT on slabs in the DFT code, with no zero-point terms. A learned potential proposed the structures, r²SCAN+rVV10 converged them, and any other method is a single point on those. This sort of step hasn't been checked against measurements. Where 17 of our saddles' energies from the gas were set against experiments, mostly for small molecules on silicon and metals, r²SCAN+rVV10 was off by 0.38 eV on average (70% of their mean size), and too low in 16. On the same structures the error was 0.30 eV (55%) in rev-vdW-DF2, 0.28 eV (51%) in RPBE. RPBE has no dispersion term, so can put a state that dispersion binds, as it does a large adsorbed molecule, far too high. The methods' agreement is therefore also counted without it."}, {"for": ["bare Co(0001)", "bare Rh(111)"], "about": "Plane-wave PAW DFT on slabs in the DFT code, with no zero-point terms. A learned potential proposed the structures, r²SCAN+rVV10 converged them, and any other method is a single point on those. This sort of step hasn't been checked against measurements. Where 17 of our saddles' energies from the gas were set against experiments, mostly for small molecules on silicon and metals, r²SCAN+rVV10 was off by 0.38 eV on average (70% of their mean size), and too low in 16. On the same structures the error was 0.30 eV (55%) in rev-vdW-DF2, 0.28 eV (51%) in RPBE. The methods' agreement is therefore also counted without them."}], "members": [{"member": "bare Al(111)", "r²SCAN+rVV10": -0.98, "rev-vdW-DF2": -0.9, "RPBE": -0.72}, {"member": "bare Co(0001)", "r²SCAN+rVV10": -0.01, "rev-vdW-DF2": -0.14, "RPBE": -0.06}, {"member": "bare Cu(111)", "r²SCAN+rVV10": 0.5, "rev-vdW-DF2": 0.55, "RPBE": 0.56}, {"member": "bare Ir(111)", "r²SCAN+rVV10": -0.26, "rev-vdW-DF2": -0.22, "RPBE": -0.16}, {"member": "bare Mo(110)", "r²SCAN+rVV10": -1.17, "rev-vdW-DF2": -1.12, "RPBE": -1.1}, {"member": "bare Pt(111)", "note": "Its own record lists a doubt.", "r²SCAN+rVV10": -0.04, "rev-vdW-DF2": 0.03, "RPBE": 0.13}, {"member": "bare Rh(111)", "note": "Its own record lists a doubt.", "r²SCAN+rVV10": -0.2, "rev-vdW-DF2": -0.22, "RPBE": -0.2}, {"member": "bare Ta(110)", "r²SCAN+rVV10": -1.66, "rev-vdW-DF2": -1.49, "RPBE": -1.5}, {"member": "bare W(110)", "r²SCAN+rVV10": -1.33, "rev-vdW-DF2": -1.22, "RPBE": -1.21}], "agreement": {"margin": 0.03, "rev-vdW-DF2 against r²SCAN+rVV10": {"on_each_member's_sign": {"agree": 7, "disagree": 0, "too_close_to_tell": 2}, "on_each_pair's_order": {"agree": 34, "disagree": 0, "too_close_to_tell": 2}, "mean_difference": 0.0467, "mean_absolute_difference_as_percent_of_the_mean_size": 11.7, "mean_absolute_difference_in_changes_between_members_as_percent_of_their_mean_size": 10.8}, "RPBE against r²SCAN+rVV10": {"on_each_member's_sign": {"agree": 7, "disagree": 1, "too_close_to_tell": 1}, "on_each_pair's_order": {"agree": 34, "disagree": 1, "too_close_to_tell": 1}, "mean_difference": 0.0989, "mean_absolute_difference_as_percent_of_the_mean_size": 16.1, "mean_absolute_difference_in_changes_between_members_as_percent_of_their_mean_size": 12.8}}}]}